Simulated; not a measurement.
{"series": "Ta(N(CH3)2)* → Ta* + N(CH3)2*, on the clean faces of conductors", "what_changes": "the face", "about": "These values are gathered from the members' own records, and the series may have further members that aren't given here. A pair of members is compared in the methods that have both. The methods disagree on it if two put it in opposite orders, each by more than any stated margin, and it's otherwise too close to tell if one is within that margin. Signs are counted likewise. A percentage is null where the mean size is within the margin. Agreement between methods doesn't show that they're right.", "quantities": [{"quantity": "the reaction's energy, in eV", "methods_and_checks": ["Plane-wave PAW DFT. rev-vdW-DF2 made the structures and vibrations, from starts that learned potentials proposed, and r²SCAN+rVV10, optB88-vdW and RPBE are single points on those structures. optB88-vdW is close kin to rev-vdW-DF2, so their agreement shows little, and RPBE has no dispersion, so it binds large fragments too weakly. A star marks what is adsorbed. Each fragment is alone in its cell on a clean face, where a film that grows is crowded and rough. Energies are electronic, with no zero-point energy unless they say so. Against 9 binding energies of H, O and small molecules on Ru, Rh and Ir, derived from measurements, the mean absolute error was 0.33 eV (29% of the mean size) in rev-vdW-DF2, 0.49 (43%) in r²SCAN+rVV10, 0.33 (29%) in optB88-vdW and 0.29 (25%) in RPBE. In rev-vdW-DF2, all of them were too strong. RPBE's error is mostly that of NH₃ and two alkanes, which it binds too weakly or not at all. In rev-vdW-DF2, 7 differences between them of over 0.2 eV (0.61 on average) were 25% off, and 100% had the right sign. So rev-vdW-DF2 missed our pass mark (0.2 eV and 25%, with differences under 50% off and 85% right in sign). Trends between faces are barely tested. No measured case had a halogen, a precursor or a large ligand, or was on Mo or a compound. In all 26 whole reactions that were checked against tabulated enthalpies (of metal halides, carbonyls and RuO₄), all four methods put the way from the gaseous precursor to the film too far uphill, by a mean 1.6 to 1.9 eV a molecule (47% to 57% of the mean size). Their spread doesn't show this error, and how it's shared among the steps is unknown."], "members": [{"member": "Al₃Ta(110)", "rev-vdW-DF2": 0.35, "r²SCAN+rVV10": 0.59, "optB88-vdW": 0.34, "RPBE": 0.72}, {"member": "TaSi₂(10-12)", "rev-vdW-DF2": 0.64, "r²SCAN+rVV10": 0.67, "optB88-vdW": 0.67, "RPBE": 1.09}, {"member": "ε-TaN(10-11)", "rev-vdW-DF2": 0.39, "r²SCAN+rVV10": 0.47, "optB88-vdW": 0.35, "RPBE": 0.77}], "agreement": {"margin": 0.05, "all methods but RPBE": {"on_each_member's_sign": {"agree": 3, "disagree": 0}, "on_each_pair's_order": {"agree": 2, "disagree": 0, "too_close_to_tell": 1}}, "all methods": {"on_each_member's_sign": {"agree": 3, "disagree": 0}, "on_each_pair's_order": {"agree": 2, "disagree": 0, "too_close_to_tell": 1}}, "r²SCAN+rVV10 against rev-vdW-DF2": {"on_each_member's_sign": {"agree": 3, "disagree": 0}, "on_each_pair's_order": {"agree": 2, "disagree": 0, "too_close_to_tell": 1}, "mean_difference": 0.117, "mean_absolute_difference_as_percent_of_the_mean_size": 25.4, "mean_absolute_difference_in_changes_between_members_as_percent_of_their_mean_size": 72.4}, "optB88-vdW against rev-vdW-DF2": {"on_each_member's_sign": {"agree": 3, "disagree": 0}, "on_each_pair's_order": {"agree": 2, "disagree": 0, "too_close_to_tell": 1}, "mean_difference": -0.00667, "mean_absolute_difference_as_percent_of_the_mean_size": 5.8, "mean_absolute_difference_in_changes_between_members_as_percent_of_their_mean_size": 24.1}, "RPBE against rev-vdW-DF2": {"on_each_member's_sign": {"agree": 3, "disagree": 0}, "on_each_pair's_order": {"agree": 2, "disagree": 0, "too_close_to_tell": 1}, "mean_difference": 0.4, "mean_absolute_difference_as_percent_of_the_mean_size": 87.0, "mean_absolute_difference_in_changes_between_members_as_percent_of_their_mean_size": 27.6}}}, {"quantity": "the barrier, as the rise from the reactants to the highest of them, the top and the products, in eV", "methods_and_checks": ["Plane-wave PAW DFT. rev-vdW-DF2 made the structures and vibrations, from starts that learned potentials proposed, and r²SCAN+rVV10, optB88-vdW and RPBE are single points on those structures. optB88-vdW is close kin to rev-vdW-DF2, so their agreement shows little, and RPBE has no dispersion, so it binds large fragments too weakly. A star marks what is adsorbed. Each fragment is alone in its cell on a clean face, where a film that grows is crowded and rough. Energies are electronic, with no zero-point energy unless they say so. Against 15 barriers of small molecules on Ru, Rh, Ir and NiAl, derived from measurements (three are those of functionals that match molecular beams, one of them RPBE), the mean absolute error was 0.41 eV (46% of the mean size) in rev-vdW-DF2, 0.50 (55%) in r²SCAN+rVV10, 0.35 (39%) in optB88-vdW and 0.16 (18%) in RPBE. On average rev-vdW-DF2 put the 7 from the gas 0.56 eV (77%) too low, the 5 splittings on the surface 0.29 eV (31%) too low and the 3 recombinations 0.28 eV (22%) too high. In rev-vdW-DF2, 29 differences between them of over 0.2 eV (0.87 on average) were 58% off, and 86% had the right sign. So rev-vdW-DF2 missed our pass mark (0.2 eV and 25%, with differences under 50% off and 85% right in sign). RPBE met it. Trends between faces are barely tested. No measured case had a halogen, a precursor or a large ligand, or was on Mo or a silicide. In all 26 whole reactions that were checked against tabulated enthalpies (of metal halides, carbonyls and RuO₄), all four methods put the way from the gaseous precursor to the film too far uphill, by a mean 1.6 to 1.9 eV a molecule (47% to 57% of the mean size). Their spread doesn't show this error, and how it's shared among the steps is unknown."], "members": [{"member": "Al₃Ta(110)", "note": "In DFT a rough band between a minimum of the reactants and one of the products showed no saddle above both, so the top is the highest minimum on it.", "r²SCAN+rVV10": 0.75, "RPBE": 1.01}, {"member": "TaSi₂(10-12)", "note": "The top moves an atom of the slab by 0.92 Å, so it doesn't simply lie on the face as that was cut.", "rev-vdW-DF2": 1.22, "r²SCAN+rVV10": 1.17, "optB88-vdW": 1.2, "RPBE": 1.41}, {"member": "ε-TaN(10-11)", "rev-vdW-DF2": 1.01, "r²SCAN+rVV10": 1.11, "optB88-vdW": 0.98, "RPBE": 1.33}]}]}